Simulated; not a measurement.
{"formula": "Ba3CoTa2O9", "space_group": "P-3m1", "property": "band gap", "method": {"name": "HSE06, without phonons or spin–orbit coupling, but for the values that name the coupling", "program": "dft", "known_error": "In our tests on 44 magnetic insulators of 3d metals, HSE06 missed the measured gap, mostly an edge of absorption, by 0.7 eV on average, and was usually too wide."}, "notes": ["Whether the gap is direct is judged in the zone of the magnetic cell, which is twice as large as the crystal's primitive cell and folds its bands.", "Excitations within a partly filled d shell can absorb light far below this gap.", "That is with the moments along c, and is only an estimate, since a magnet's band edges may be other states in the two methods.", "The remaining notes are on the crystal's structure and ground state.", "r²SCAN+U can choose the wrong magnetic order, or give one to a crystal that really has none."], "caution": "The crystal's structure or ground state is in some doubt; see the notes after the results.", "values": {"band_gap_eV": 3.7, "gap_type": "indirect", "least_direct_gap_eV": 3.85, "band_gap_with_spin_orbit_eV": 3.69, "sizes_of_the_largest_moments_within_atomic_spheres_μB": {"Co": 2.67}}, "structure": {"cell": {"a": 5.781, "c": 7.12}, "sites": [["Ba", "1a", 0, 0, 0], ["Ba", "2d", "1/3", "2/3", 0.3386], ["Co", "1b", 0, 0, 0.5], ["Ta", "2d", "1/3", "2/3", 0.8245], ["O", "3e", 0.5, 0, 0], ["O", "6i", 0.1724, 0.8276, 0.6763]], "relaxed_in": "r²SCAN+U (U = 2.3 eV on Co)", "starting_structure": "a calculated one from the Materials Project"}, "ground_state": {"method": "r²SCAN+U", "program": "dft", "energy_above_hull_meV_per_atom": 0, "band_gap_eV": 2.91, "band_gap_with_spin_orbit_eV": 2.89, "magnetic_order": "antiferromagnetic", "kind_of_order_is_decided_in_this_method": false}, "notes_on_the_results": {"notes": ["The gap with spin–orbit coupling is HSE06's, less the 0.01 eV that the coupling takes from the gap in r²SCAN+U on this structure.", "The remaining notes are on the crystal's structure and ground state.", "The magnetic order is undecided, since the lowest states are too close to rank with confidence.", "The gap depends on the order: in r²SCAN+U and on the same k-points, another state, with a net moment of 3.0 μB per formula unit, has a gap that is 0.31 eV narrower."]}, "run_times": {"this_property": ["HSE06 single point with band energies (30 atoms, 18 k-points, bands at 7 k-points, spin-polarised): 86 s on 16 vCPUs (AMD EPYC)."]}}